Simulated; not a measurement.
{"formula": "Mg3TeO6", "space_group": "R-3", "property": "point defect", "of": {"defect": "Mg on Te's site", "site": ["Te", "3a", 0, 0, 0]}, "method": {"name": "DD-RSH-CAM supercell at one k-point, with the atoms held where r²SCAN left them after a search in PBEsol, and corrected for its size", "program": "VASP 6.6.1, with our DFT code for the band gap and the permittivities, and pydefect 0.10.1 for the correction", "known_error": "This sort of defect wasn't checked systematically, but donors' levels deeper than 0.1 eV were 0.4 eV from measured ones on average, and anion vacancies' 0.2 eV."}, "notes": ["This Mg has no valence electron left to give once the defect's charge is −4, so at 0 the further holes are on the host's atoms. Only the nearest neighbours are listed, so longer bonds may be left out.", "In our tests on nine oxides of Zn, Cd or main-group metals, DD-RSH-CAM's gap was always wider than the measured one, by 0.7 eV on average. So this gap may be too wide, and levels may lie nearer one edge or both than is given.", "The remaining notes are on the crystal's structure and ground state.", "The gap in r²SCAN is typically 20 to 30% too narrow, by our tests."], "caution": "Some of these results are doubtful; see the notes after them.", "structure": {"cell": {"a": 8.6, "c": 10.323}, "sites": [["Mg", "18f", 0.0404, 0.2654, 0.2111], ["Te", "3a", 0, 0, 0], ["Te", "3b", 0, 0, 0.5], ["O", "18f", 0.025, 0.1857, 0.8844], ["O", "18f", 0.0291, 0.2017, 0.4006]], "relaxed_in": "r²SCAN", "starting_structure": "a calculated one from the Materials Project"}, "values": {"host_band_gap_eV": 7.23, "stable_charges": null, "transition_levels": [{"charges": "+3/+1", "above_valence_band_eV": null, "below_conduction_band_eV": null}, {"charges": "+1/0", "above_valence_band_eV": null, "below_conduction_band_eV": null}, {"charges": "0/-3", "above_valence_band_eV": null, "below_conduction_band_eV": null}, {"charges": "-3/-4", "above_valence_band_eV": 5.46, "below_conduction_band_eV": 1.77}]}, "ground_state": {"method": "r²SCAN", "program": "our DFT code", "energy_above_hull_meV_per_atom": 0, "magnetic_order": "none"}, "notes_on_the_results": {"notes": ["Charges from +4 to −4 were calculated, in a supercell of 80 atoms whose images lie 10.3 Å apart. There, at one mean-value k-point, away from Γ, VASP relaxed 43 defect structures with PBEsol, and then, with r²SCAN, the best at each charge that the defect held. A relaxation stops, often at its first step in the second functional, once it is predicted to gain under 4 meV more in the first or 8 meV in the second, and that gain is counted. One that runs out of steps may have up to 50 meV left. The size correction (after Kumagai and Oba) uses a static permittivity of 7.6 to 9.2 by axis. Of two sites it is on the one that is lowest at a charge of −4, by 0.01 eV in PBEsol. Its other charges were started only there, and on another site its levels may differ.", "VASP then ran DD-RSH-CAM on nine of the defect's structures and on the perfect cell, with the atoms held. Those are the states that were stable in r²SCAN or might become so, and the hybrid hasn't tested any other charge. The valence-band top is the perfect cell's highest level, moved by r²SCAN's step from its k-point to the true top, and the gap of 7.2 eV is DD-RSH-CAM's by our DFT code. These values leave out spin–orbit coupling, which hardly changes the ground state's gap. DD-RSH-CAM's share of exact exchange falls from 100% at short range to 32% at long range, which is the inverse of the crystal's electronic permittivity, and is half way between at 0.3 Å.", "The study in r²SCAN has these doubts. At a charge of +1, but for the move of the valence-band top to HSE06's, holes are bound hardly more deeply than in the perfect crystal, if at all, and may lie on the host. So that charge isn't counted. At a charge of −2 the second hole comes out 1.70 eV less deep than the first, but from plain r²SCAN, which tends to spread such carriers. So that charge may well lie lower, and its energy and levels aren't settled. The closed shell at a charge of +2 came out unstable beside a stable open one, from whose structure it wasn't started. So a lower form or spin of it may have been missed, and its energy and levels aren't settled. That charge may be the lowest in mid-gap, so the energy there isn't settled. By this method a hole also traps itself in the perfect crystal, by 0.80 eV, so no more than the rest of its depth binds it to the defect. Whether a charge more positive than −2 is stable isn't known, since that turns on an energy that this method can't give. The hybrid ran only on its structures, so a level beside a charge of +2, +1 and −2 isn't settled here either.", "As the Fermi level rises through the gap, the defect's charge seems to go from +3 to +1, then 0, then −3, then −4. (+3/+1) isn't settled, and came out 2.37 eV above the valence-band top and 4.86 eV below the conduction-band bottom. It takes more than one electron at once (negative U), and there the charge +2 lies 1.53 eV higher. (+1/0) isn't settled, and came out 2.79 eV above the valence-band top and 4.44 eV below the conduction-band bottom. (0/−3) isn't settled, and came out 4.13 eV above the valence-band top and 3.10 eV below the conduction-band bottom. It takes more than one electron at once (negative U), and there the charge −1 lies 0.27 eV higher and −2 lies 0.55 eV higher. (−3/−4) lies 5.46 eV above the valence-band top and 1.77 eV below the conduction-band bottom.", "Counting from the valence-band top, the study from r²SCAN's energies, in HSE06's gap of 5.1 eV, has (+3/+1) at 0.58 eV; (+1/0) at 1.66 eV; (0/−1) at 2.01 eV; (−1/−2) at 2.73 eV; (−2/−3) unsettled at 2.75 eV; (−3/−4) at 4.45 eV. That puts (+3/+1) 4.52 eV, (+1/0) 3.44 eV, (0/−1) 3.09 eV, (−1/−2) 2.37 eV and (−3/−4) 0.65 eV below HSE06's conduction-band bottom. That study's energy at a charge of −3 isn't plain r²SCAN's, whose self-interaction tends to spread a carrier. The trapped hole's energy is taken from its orbital, as calculated in the same structure without that carrier. Not all of that study's levels are settled.", "At a charge of −4, it has 6 O at 2.06 Å, where Te had 6 O at 1.92 Å. At a charge of −3, with one unpaired electron and 85% of the atoms' spin on one O, it has 6 O at 1.97 to 2.28 Å, where Te had 6 O at 1.92 Å. At a charge of 0, it has 6 O at 1.90 to 2.08 Å, where Te had 6 O at 1.92 Å, and lies 0.4 Å off the site, and 2 O atoms have moved 0.7 to 0.8 Å off their sites, and two O have formed a bond of 1.56 Å. At a charge of +1, with one unpaired electron and 77% of the atoms' spin on two O, it has 6 O at 1.87 to 2.08 Å, where Te had 6 O at 1.92 Å, and lies 0.5 Å off the site, and one O atom has moved 1.3 Å off its site, and two O have formed a bond of 1.45 Å. At a charge of +3, with one unpaired electron and 97% of the atoms' spin on two O, it has 6 O at 1.82 to 2.21 Å, where Te had 6 O at 1.92 Å, and lies 0.5 Å off the site, and 2 O atoms have moved 1.5 Å off their sites, and two O have formed a bond of 1.37 Å.", "At a charge of +3, DD-RSH-CAM leaves a force of 2.7 eV/Å, net of any in the perfect cell, on an atom, so that state might gain up to some tenths of an eV by relaxing. With self-interaction taken out, the study in r²SCAN traps a hole 4.45 eV from the valence-band top, at a charge of −3. Methods can differ by half an eV or more on such a carrier, even on one structure.", "In r²SCAN another spin lay about as low at a charge of +3, 0 and −1. The hybrid wasn't run with that spin, so such a charge may be more stable than it seems here.", "The remaining notes are on the crystal's structure and ground state.", "Learned potentials relaxed some other structures of this formula and put them higher, and DFT didn't calculate them, so one may still be lower."]}, "run_times": {"this_property": ["Our DFT code, r²SCAN DFPT permittivity and Born charges with their ground state (20 atoms, 54 k-points, further k-points of its own for the field's response): 11 s on 16 vCPUs (AMD EPYC).", "Our DFT code, RPA@r²SCAN dielectric matrix at one q-point with its ground state (20 atoms, 4 k-points, 919 empty bands, 150 eV screening cutoff): 11 s on 16 vCPUs (AMD EPYC).", "Our DFT code, DD-RSH-CAM single point (20 atoms, 3×3×3 k-mesh): 16 s on 16 vCPUs (AMD EPYC).", "Our DFT code, DD-RSH-CAM's screened stand-in single point with band energies (20 atoms, 3×3×3 k-mesh, bands at 2 k-points): 50 s on 16 vCPUs (AMD EPYC).", "Our DFT code, r²SCAN single point (20 atoms, 54 k-points): 5 s on 4 vCPUs (AMD EPYC 9R45).", "Our DFT code, HSE06 single point with band energies (20 atoms, 3×3×3 k-mesh, bands at 2 k-points): 34 s on 16 vCPUs (AMD EPYC).", "Our DFT code, r²SCAN single point with band energies (20 atoms, 108 k-points, bands at 4 k-points): 10 s on 4 vCPUs (AMD EPYC).", "Our DFT code, r²SCAN DFPT Γ-point phonons, permittivity and Born charges with their ground state (20 atoms, 54 k-points, further k-points of its own for the field's response): 30 s on 16 vCPUs (AMD EPYC).", "pydefect, finite-size charge corrections, 63 runs: 1 to 4 s each on 4 vCPUs (AMD EPYC), summing to 2.5 min.", "Its runs, timed or not, include those on the perfect crystal, and the semilocal search for the defect's structures."]}}